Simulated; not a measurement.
{"film": "amorphous Ta₂O₅", "gas": "O₂", "method": "Plane-wave PAW DFT in VASP 6.6.1, at Γ, in fixed periodic cells with one neutral molecule or atom of the gas. The learned potential PET-MAD-S 1.6, with D3, proposed the sites and paths, and chose the optimiser's steps. It knows no spin, so it was shown N₂ in place of O₂. The search can therefore miss places where O₂ takes an electron from the film or reacts with it. Any structure here was then relaxed on r²SCAN+rVV10's own forces, with a cutoff of 400 eV and VASP's standard PAW datasets for most non-metals. Those settings also gave the vibrations, and leave multiple bonds such as N₂'s about 1% too long. Energies are single points at those structures, with more accurate datasets and a cutoff of 600 eV, in r²SCAN+rVV10, rev-vdW-DF2, PBE0-D3(BJ) and r²SCAN. The last lacks long-range dispersion, and any of them may prefer another site or path than the first's. O₂ is held in its triplet. Energies have no zero-point or thermal term, unless they say so.", "cells": "The film is modelled by 6 periodic cells, with no surface, which were chosen from 8 for a low energy and a wide gap. First the learned potential PET-MAD-S 1.6 quenched them from the melt at a median of about 70 K/ps, with springs to keep hot anions from pairing. r²SCAN, in an earlier build of our DFT code, then aged each by keeping whichever of over 100 local disturbances lowered it, and r²SCAN+rVV10 relaxed it to zero stress. This case tried 5 of them, with their atoms relaxed again in VASP.", "check_against_measurements": "This case has no verdict of its own. r²SCAN+rVV10's medians, with zero-point energy, were compared with measurements by marks that were set beforehand. For He, Ne, H₂, O₂, Ar and N₂ in plain, melt-quenched amorphous SiO₂ they're 0.07 eV from silica glass's heats of solution on average, and five bind too strongly. That passes the mark of 0.1 eV, but is 64% of their mean size, so it shows little more than that they're small. SiO₂ of ordinary density that was built by bond switching does the same.", "known_errors": "These are in r²SCAN+rVV10, with percentages of the values' mean size. A case's cells scatter by 0.12 eV (33%) on average, as a standard deviation, so a median of five is itself rough. In cells of 22 films, nearly all of light elements, eight k-points, relaxing at the final settings, or single points in a second code (our DFT code) each moved the value by at most 0.006 eV (under 2%) on average, as did eight copies of the cell with one molecule, in the learned potential. A harder search from another seed found a site more than 0.05 eV lower in 1 of 30 cells, by 0.38 eV (57% of that one).", "film_alone": {"atoms_in_a_cell": {"O": 75, "Ta": 30}, "density_g_per_cm3": 7.72, "median_gap_at_Γ_eV": {"r²SCAN+rVV10": 3.7, "rev-vdW-DF2": 3.28, "PBE0-D3(BJ)": 5.52, "r²SCAN": 3.71}}, "definitions": "A cell's energy of solution is that of moving one molecule or atom from the vacuum to the lowest site found in that cell, and is negative where it binds. The gas has to stay whole, with no new covalent bond, though it may bind to a metal's ion, and H₂O, NH₃, HF and H₂ to any cation. The potential relaxed it from dozens of starts in each cell, and r²SCAN+rVV10 from the lowest few of those. A real film also has rare sites that cells so small lack, which could hold the first of a gas more tightly. The gas's vibrations are harmonic, with the film held. One whose force constant is negative or under 0.05 eV/Å² is listed as soft, and is raised to that wherever it's used. The film's strain energy is that of its atoms as they stand, with the gas taken away, minus the relaxed film's. Two of the film's atoms count as bonded up to 0.33 Å beyond their covalent radii's sum, but not a metal to a metal, Si or Ge, nor two cations that only share an edge. A bond is listed as broken or made only if their distance also changes by more than 0.5 Å.", "cells_with_a_value": 5, "free_gas_in_r²SCAN+rVV10": {"bonds_Å": [1.224], "wavenumbers_per_cm": [1640]}, "median_energy_of_solution_eV": {"r²SCAN+rVV10": -0.07, "rev-vdW-DF2": 0.1, "PBE0-D3(BJ)": 0.2, "r²SCAN": 0.28}, "methods_with_dispersion_agree": {"on_the_sign": false, "spread_eV": 0.27, "as_a_percent_of_r²SCAN+rVV10's": 386}, "r²SCAN+rVV10's_median_with_the_gas's_zero-point_energy_eV": -0.02, "by_cell": {"cell 1": {"energy_above_the_free_gas_eV": {"r²SCAN+rVV10": -0.07, "rev-vdW-DF2": 0.1, "PBE0-D3(BJ)": 0.2, "r²SCAN": 0.28}, "r²SCAN+rVV10": {"zero-point_energy_above_the_free_gas's_eV": 0.05, "gas's_wavenumbers_per_cm": [70, 120, 140, 190, 240, 1620], "gas's_bonds_Å": [1.224], "nearest_contacts_Å": "O···O 2.62, O···O 2.66, O···O 2.66, O···O 2.71, O···O 2.72, O···Ta 2.77", "gas's_Bader_charge": -0.04, "gas's_share_of_its_free_spin": 0.97, "from_its_centre_to_the_untouched_film's_nearest_atom_Å": 2.51, "film's_largest_move_Å": "O 0.12", "film's_strain_energy_eV": 0.08, "film's_bonds_changed": "none", "gas's_atoms_from_its_centre_Å": "O -0.51 0.01 0.34; O 0.51 -0.01 -0.34", "film's_atoms_within_4_Å_of_that_centre": "O -1.05 -2.05 -1.26; O 1.23 2.48 0.04; O 0.50 1.23 2.53; O -2.07 0.48 -1.97; Ta -2.73 -0.97 -1.01; O -1.36 2.56 1.02; O 3.03 -0.86 -0.37; O 1.79 -1.39 2.32; O -0.44 2.55 -2.01; O -2.53 -2.01 0.65; O -2.38 0.50 2.25; O -0.16 -2.80 1.76; O 1.66 -1.78 -2.29; Ta -0.49 3.52 -0.31; Ta -1.22 -3.38 0.36; O 2.97 0.99 1.92; O 2.49 0.94 -2.62; Ta -1.19 2.05 2.92; Ta 3.48 -0.95 1.35; Ta 0.16 -2.87 -2.66; Ta 1.87 0.38 3.51"}}, "cell 2": {"energy_above_the_free_gas_eV": {"r²SCAN+rVV10": 0.37, "rev-vdW-DF2": 0.58, "PBE0-D3(BJ)": 0.56, "r²SCAN": 0.72}, "r²SCAN+rVV10": {"zero-point_energy_above_the_free_gas's_eV": 0.05, "gas's_wavenumbers_per_cm": [60, 150, 200, 230, 240, 1640], "gas's_bonds_Å": [1.22], "nearest_contacts_Å": "O···O 2.41, O···O 2.46, O···O 2.54, O···O 2.62, O···O 2.69, O···O 2.71", "gas's_Bader_charge": -0.04, "gas's_share_of_its_free_spin": 0.97, "from_its_centre_to_the_untouched_film's_nearest_atom_Å": 2.25, "film's_largest_move_Å": "O 0.24", "film's_strain_energy_eV": 0.19, "film's_bonds_changed": "none", "gas's_atoms_from_its_centre_Å": "O 0.27 0.25 0.49; O -0.27 -0.25 -0.49", "film's_atoms_within_4_Å_of_that_centre": "O 0.10 -2.27 1.02; O -2.06 1.36 -0.64; O -2.25 -0.72 1.45; O 1.20 -0.90 -2.35; O 0.19 2.77 -0.49; O 2.66 1.32 0.53; O 3.07 -0.91 -0.53; O 1.07 0.67 3.02; Ta -1.89 -2.54 0.97; O -1.51 1.96 2.22; O -2.91 -1.78 -0.75; O -1.45 -1.15 -3.07; Ta 1.94 3.05 0.13; Ta 1.27 -2.65 2.35; O -1.20 -3.51 -0.69; Ta 0.25 -0.22 -3.79; Ta -1.65 3.30 -0.99; O 1.21 3.00 2.05; O 2.78 -1.40 2.38; Ta -0.09 2.17 3.31; Ta 2.78 -1.98 -2.04; O -0.65 1.40 -3.69"}}, "cell 3": {"energy_above_the_free_gas_eV": {"r²SCAN+rVV10": 0.0, "rev-vdW-DF2": 0.18, "PBE0-D3(BJ)": 0.23, "r²SCAN": 0.32}, "r²SCAN+rVV10": {"zero-point_energy_above_the_free_gas's_eV": 0.05, "gas's_wavenumbers_per_cm": [100, 130, 140, 150, 230, 1620], "gas's_bonds_Å": [1.224], "nearest_contacts_Å": "O···O 2.60, O···O 2.74, O···O 2.75, O···O 2.80, O···O 2.81, O···O 2.81", "gas's_Bader_charge": -0.06, "gas's_share_of_its_free_spin": 0.97, "from_its_centre_to_the_untouched_film's_nearest_atom_Å": 2.45, "film's_largest_move_Å": "O 0.23", "film's_strain_energy_eV": 0.09, "film's_bonds_changed": "none", "gas's_atoms_from_its_centre_Å": "O 0.50 0.22 -0.28; O -0.50 -0.22 0.28", "film's_atoms_within_4_Å_of_that_centre": "O 0.44 0.84 2.47; O -0.68 -1.88 -1.90; O -1.37 1.73 -1.72; O -1.68 2.25 0.92; O -0.70 -2.94 0.55; O 2.31 -1.84 -0.91; O -3.09 -1.14 -0.27; Ta -0.14 1.26 -3.07; O 1.37 2.07 -2.25; Ta -0.62 2.35 2.43; O 0.69 -2.25 2.53; Ta -2.08 -2.64 -0.82; O 2.81 -0.41 1.99; O 3.45 0.50 -0.65; Ta 1.07 -2.50 -2.30; O 0.91 -0.37 -3.44; Ta 1.36 -0.75 3.32; Ta -2.77 2.61 -0.75; Ta 3.71 -1.26 0.30; O 0.70 3.51 1.76"}}, "cell 4": {"energy_above_the_free_gas_eV": {"r²SCAN+rVV10": -0.21, "rev-vdW-DF2": -0.02, "PBE0-D3(BJ)": -0.06, "r²SCAN": 0.07}, "r²SCAN+rVV10": {"zero-point_energy_above_the_free_gas's_eV": 0.04, "gas's_wavenumbers_per_cm": [50, 90, 120, 170, 210, 1620], "gas's_bonds_Å": [1.223], "nearest_contacts_Å": "O···O 2.65, O···O 2.76, O···O 2.87, O···Ta 2.92, O···O 2.93, O···O 2.98", "gas's_Bader_charge": -0.02, "gas's_share_of_its_free_spin": 0.98, "from_its_centre_to_the_untouched_film's_nearest_atom_Å": 2.5, "film's_largest_move_Å": "O 0.22", "film's_strain_energy_eV": 0.07, "film's_bonds_changed": "none", "gas's_atoms_from_its_centre_Å": "O 0.35 0.29 -0.41; O -0.35 -0.29 0.41", "film's_atoms_within_4_Å_of_that_centre": "O 0.90 1.26 2.16; O -1.49 -1.21 -1.93; O -0.82 2.65 0.86; O 0.59 -2.83 -0.84; Ta -1.05 1.66 2.47; O 2.86 -1.33 0.34; O 1.03 -1.02 -2.87; O -2.64 0.81 1.97; Ta -0.71 -0.14 -3.37; O -0.29 1.64 -3.29; O -3.37 -1.39 0.65; Ta -3.21 -1.47 -1.20; O 3.41 1.62 0.08; Ta 2.28 -3.08 -0.01; O -3.57 0.40 -1.38"}}, "cell 5": {"energy_above_the_free_gas_eV": {"r²SCAN+rVV10": -0.38, "rev-vdW-DF2": -0.29, "PBE0-D3(BJ)": -0.26, "r²SCAN": -0.09}, "r²SCAN+rVV10": {"zero-point_energy_above_the_free_gas's_eV": 0.02, "gas's_wavenumbers_per_cm": [40, 60, 70, 80, 100, 1630], "gas's_bonds_Å": [1.225], "nearest_contacts_Å": "O···O 2.95, O···O 3.01, O···O 3.02, O···O 3.02, O···O 3.05, O···O 3.10", "gas's_Bader_charge": -0.02, "gas's_share_of_its_free_spin": 0.99, "from_its_centre_to_the_untouched_film's_nearest_atom_Å": 3.24, "film's_largest_move_Å": "O 0.03", "film's_strain_energy_eV": 0.0, "film's_bonds_changed": "none", "gas's_atoms_from_its_centre_Å": "O 0.27 -0.42 0.36; O -0.27 0.42 -0.35", "film's_atoms_within_4_Å_of_that_centre": "O -2.02 -1.06 -2.31; O -2.02 -2.28 1.13; O 0.16 2.16 2.43; O 1.04 3.09 0.16; O -3.25 0.39 0.12; O 1.78 0.55 -2.71; O 2.84 1.09 1.52; O 2.89 -1.73 0.67; O 1.61 -2.59 -1.83; O -1.46 1.40 -3.04; O -2.23 2.89 -0.58; Ta 1.85 2.69 1.84; O -1.22 -3.55 -0.94; O 0.68 -3.79 0.66; Ta 0.32 1.40 -3.67; Ta -3.66 -1.42 0.35; O 3.84 0.38 -0.90; Ta 2.26 -3.28 -0.16"}}}, "run_times": ["r²SCAN+rVV10 relaxation and vibrations of the free gas, in VASP (2 atoms): 442 s on 16 vCPUs (AMD EPYC).", "single points in r²SCAN+rVV10, then rev-vdW-DF2, then r²SCAN, then PBE0-D3(BJ), in VASP, 16 runs (2 to 107 atoms): 340 to 16,216 s each on 16 vCPUs (AMD EPYC, Intel Xeon).", "r²SCAN+rVV10 relaxation of the film alone, in VASP, 10 runs (105 atoms): 457 to 2,150 s each on 16 vCPUs (AMD EPYC, Intel Xeon).", "the search for sites and paths with the learned potential PET-MAD-S 1.6, 5 runs (107 atoms): 3,043 to 10,061 s each on 16 vCPUs (AMD EPYC).", "r²SCAN+rVV10 relaxation of the gas at a site, in VASP, 13 runs (107 atoms): 668 to 3,205 s each on 16 vCPUs (AMD EPYC, Intel Xeon).", "r²SCAN+rVV10 search for the saddle at a top, in VASP, 38 runs (107 atoms): 1,343 to 10,757 s each on 16 vCPUs (AMD EPYC, Intel Xeon).", "r²SCAN+rVV10 relaxations from both sides of the highest top, in VASP, 6 runs (107 atoms): 2,216 to 6,479 s each on 16 vCPUs (AMD EPYC, Intel Xeon).", "single points in r²SCAN+rVV10, in VASP, 10 runs (105 atoms): 382 to 1,133 s each on 16 vCPUs (AMD EPYC).", "r²SCAN+rVV10 vibrations of the gas in the held film, in VASP, 10 runs (107 atoms): 1,591 to 4,148 s each on 16 vCPUs (AMD EPYC, Intel Xeon)."]}